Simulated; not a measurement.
{"step": "Al(C2H5)3Cl* → Al(C2H5)2Cl* + C2H5*", "face": "D0₂₃-ZrAl₃(110)", "about": "Part of a network of reactions for the thermal atomic layer deposition of ZrAl3 on itself. The slab was cut from the crystal at rev-vdW-DF2's lattice (a = 4.007, c = 17.296 Å), and is 8.6 Å thick, with its lowest 57% of atoms held and Al outermost. In rev-vdW-DF2 it had the lowest surface energy of 26 endings of 5 low-index faces that aren't polar, each in its smallest cell, at chemical potentials midway between those of the film's equilibria with its two neighbouring solids. In rev-vdW-DF2's tests of this slab with Cl, CO and an adatom, a finer k-mesh than the energies' moved an energy of adsorption by up to 0.03 eV (1.9%), a wider cell (where the site was the same) by 0.01 eV (0.7%), and more held layers by 0.05 eV (3.6%), where the percentages are of those energies' mean size. The film is taken to be this form of the crystal, though it may grow in another, or be amorphous.", "method": "Plane-wave PAW DFT in our DFT code. rev-vdW-DF2 made the structures and vibrations, from starts that learned potentials proposed, and r²SCAN+rVV10, optB88-vdW and RPBE are single points on those structures. optB88-vdW is close kin to rev-vdW-DF2, so their agreement shows little, and RPBE has no dispersion, so it binds large fragments too weakly. A star marks what is adsorbed. Each fragment is alone in its cell on a clean face, where a film that grows is crowded and rough. Energies are electronic, with no zero-point energy unless they say so. The slab is Al66Zr18, with its lowest 48 atoms held, in a cell of 1.47 nm² by 30 Å, with a dipole correction. Its k-mesh is 2×2 shifted for structures and 3×3 shifted for energies, which are extrapolated from a Gaussian smearing of 0.2 eV. Each energy had a search for lower electronic states. rev-vdW-DF2's also tested for a magnet, and the other methods have spin only where it found one. Wavenumbers are with the slab held still, so by the reduced mass the stretch of a bond to one of its atoms is too low, by up to about half where that atom is much the lighter. Reactants and products are each at their lowest found, and apart, from runs that aren't among those timed here. Atoms count as bonded within 1.22 times the sum of their covalent radii plus 0.1 Å, and hollows of different stacking aren't told apart.", "search": "The learned potential PET-MAD began 18 scans and 40 guesses with the bonds half made, and refined the lowest, which it also tried at 24 other places. Another learned potential climbed from 32 copies of the lowest tops. DFT tried 3 of the lowest paths, and a lower one may exist. Moves between sites and conformers are taken to be faster than the step. One calculator jumped between all these structures, which is the likely cause of any warning on its trajectory's energy.", "known_errors": ["Against 15 barriers of small molecules on Ru, Rh, Ir and NiAl, derived from measurements (three are those of functionals that match molecular beams, one of them RPBE), the mean absolute error was 0.41 eV (46% of the mean size) in rev-vdW-DF2, 0.50 (55%) in r²SCAN+rVV10, 0.35 (39%) in optB88-vdW and 0.16 (18%) in RPBE. On average rev-vdW-DF2 put the 7 from the gas 0.56 eV (77%) too low, the 5 splittings on the surface 0.29 eV (31%) too low and the 3 recombinations 0.28 eV (22%) too high. In rev-vdW-DF2, 29 differences between them of over 0.2 eV (0.87 on average) were 58% off, and 86% had the right sign. So rev-vdW-DF2 missed our pass mark (0.2 eV and 25%, with differences under 50% off and 85% right in sign). RPBE met it. Trends between faces are barely tested. No measured case had a halogen, a precursor or a large ligand, or was on Mo or a silicide.", "In all 26 whole reactions that were checked against tabulated enthalpies (of metal halides, carbonyls and RuO₄), all four methods put the way from the gaseous precursor to the film too far uphill, by a mean 1.6 to 1.9 eV a molecule (47% to 57% of the mean size). Their spread doesn't show this error, and how it's shared among the steps is unknown.", "A random 162 steps were searched again on PET-MAD alone, about three times as hard and from another seed. In rev-vdW-DF2 its top was over 0.1 eV lower (about 14% of a typical barrier) in 24, and that much higher in 11. Only 10 of the lower ones were converged saddles that lead to the products, and those were at most 0.5 eV lower.", "As a test of the program alone, VASP made r²SCAN+rVV10 single points on the same structures for 1099 steps of smaller fragments without spin. Its barriers differed from our DFT code's by a mean 0.004 eV (0.6% of their mean size), and by at most 0.03."], "outcome": "The top is a saddle that was converged on DFT's forces, with a negative curvature along its mode. DFT relaxations from its two sides gave the structures before and after it. Those could stop at 0.05 eV/Å, so either may be a shelf and no true minimum.", "top_above_the_reactants_eV": {"r²SCAN+rVV10": 0.58, "RPBE": 0.51}, "reaction_energy_eV": {"rev-vdW-DF2": -0.64, "r²SCAN+rVV10": -0.67, "optB88-vdW": -0.51, "RPBE": -0.36, "range": "0.31 eV, 57% of their mean size (0.16 eV without RPBE)", "signs": "agree"}, "rates": {"about": "By transition-state theory, at kT/h over the highest in free energy of the top and the two sides, with no tunnelling, diffusion or count of equivalent paths. Where two fragments meet, a constant is per site, and is to be multiplied by both coverages. The adsorbate's atoms vibrate harmonically on a rigid slab, with imaginary modes and those under 50 cm⁻¹ raised to that, which understates the entropy of what is loosely bound.", "°C": [200, 300, 400], "forward": {"rev-vdW-DF2_zero_point_change_to_the_top_eV": 0.0, "rev-vdW-DF2_prefactor_over_the_top_at_300_°C_per_s": "9.9e+12", "log10_rate_constant_per_s": {"rev-vdW-DF2": [7.9, 8.8, 9.5], "r²SCAN+rVV10": [6.8, 7.9, 8.7], "optB88-vdW": [8.0, 8.9, 9.5], "RPBE": [7.5, 8.5, 9.2], "range": [1.2, 1.0, 0.8], "range_without_RPBE": [1.2, 1.0, 0.8]}}, "backward": {"rev-vdW-DF2_zero_point_change_to_the_top_eV": 0.01, "rev-vdW-DF2_prefactor_over_the_top_at_300_°C_per_s": "8.3e+12", "log10_rate_constant_per_s": {"rev-vdW-DF2": [0.9, 3.0, 4.5], "r²SCAN+rVV10": [-0.5, 1.9, 3.5], "optB88-vdW": [2.4, 4.3, 5.5], "RPBE": [3.5, 5.2, 6.3], "range": [4.0, 3.3, 2.8], "range_without_RPBE": [2.9, 2.4, 2.0]}}}, "in_rev-vdW-DF2": {"apart": {"Al(C2H5)3Cl*": "C to 1 Al; Cl to 1 Al", "Al(C2H5)2Cl*": "Al to 4 Al and 1 Zr; C to 1 Al; Cl to 1 Al", "C2H5*": "C to 1 Al"}, "along_the_path": {"before": {"eV_against_the_top_on_the_structures_mesh": -0.12, "parting_Al1–C9_Å": 2.37, "bonded": "C to 1 Al; Cl to 1 Al"}, "top": {"eV_against_the_top_on_the_structures_mesh": 0.0, "parting_Al1–C9_Å": 3.43, "bonded": "C to 1 Al; Cl to 1 Al"}, "after": {"eV_against_the_top_on_the_structures_mesh": -0.41, "parting_Al1–C9_Å": 4.21, "bonded": "Al to 2 Al; C to 1 Al; Cl to 1 Al"}}, "at_the_top": {"bonds_to_the_slab_Å": {"C9–Al(s)": [2.03], "Cl23–Al(s)": [2.57]}, "own_bonds_Å": {"Al1–C2": 1.97, "C2–C5": 1.54, "C9–C12": 1.53, "Al1–C16": 1.96, "C16–C19": 1.54, "Al1–Cl23": 2.23}, "bader_charge_e": -0.86, "bader_charges_e": {"Al1": 2.19, "C2": -0.69, "C5": 0.03, "C9": -0.59, "C12": 0.03, "C16": -0.69, "C19": 0.04, "Cl23": -0.88}, "work_function_eV": {"clean": 4.21, "with_it": 3.83}, "largest_move_of_a_slab_atom_Å": 0.28, "wavenumbers_cm-1": "40i 25 34 41 51 54 68 71 79 96 100 116 143 147 199 207 225 231 241 287 369 446 517 552 586 606 657 855 895 910 914 936 942 987 988 996 1109 1177 1181 1182 1208 1212 1349 1358 1364 1366 1378 1389 1431 1439 1440 1449 1451 1460 2748 2902 2904 2904 2918 2933 2934 2939 2939 2957 2971 2974 2985 2989 3012", "structure_Å": "Al1 0.00 0.00 3.38; C2 1.96 -0.01 3.47; H3 2.35 -0.68 2.68; H4 2.23 -0.52 4.42; C5 2.65 1.36 3.38; H6 3.74 1.27 3.48; H7 2.44 1.84 2.41; H8 2.30 2.05 4.16; C9 0.44 -3.11 1.99; H10 0.33 -2.00 2.14; H11 -0.51 -3.54 2.36; C12 1.63 -3.66 2.76; H13 1.58 -3.47 3.85; H14 2.58 -3.23 2.40; H15 1.71 -4.75 2.62; C16 -1.46 -0.92 4.31; H17 -2.18 -1.27 3.54; H18 -1.99 -0.14 4.87; C19 -1.07 -2.08 5.23; H20 -0.59 -2.90 4.68; H21 -0.36 -1.77 6.01; H22 -1.95 -2.50 5.75; Cl23 -0.79 1.93 2.60; Al(s) 0.51 -3.26 -0.03; Al(s) -0.57 1.81 0.04"}}, "run_times": ["a search for a fragment's poses with the learned potential PET-MAD (107 atoms): 901 s on 16 vCPUs (Intel Xeon).", "a search for a step's saddles with the learned potential PET-MAD (107 atoms): 2,372 s on 16 vCPUs (AMD EPYC).", "rev-vdW-DF2 search for a saddle and its ends in our DFT code, with the learned potential PET-MAD choosing the steps, 2 runs (107 atoms): 186 to 2,277 s each on 16 vCPUs (AMD EPYC, Intel Xeon).", "rev-vdW-DF2 relaxation of a slab in our DFT code (84 atoms): 34 s on 16 vCPUs (Intel Xeon).", "rev-vdW-DF2 single point on a slab in our DFT code, with a search for lower electronic states, 3 runs (84 to 107 atoms): 39 to 641 s each on 16 vCPUs (AMD EPYC, Intel Xeon).", "r²SCAN+rVV10 single point on a slab in our DFT code, with a search for lower electronic states, 2 runs (84 to 107 atoms): 309 to 402 s each on 16 vCPUs (Intel Xeon).", "optB88-vdW single point on a slab in our DFT code, with a search for lower electronic states, 2 runs (84 to 107 atoms): 39 to 135 s each on 16 vCPUs (AMD EPYC, Intel Xeon).", "RPBE single point on a slab in our DFT code, with a search for lower electronic states, 2 runs (84 to 107 atoms): 52 to 89 s each on 16 vCPUs (AMD EPYC, Intel Xeon).", "searches for saddles and their ends with a learned potential, and not DFT (107 atoms): 18 s on one shared H100.", "rev-vdW-DF2 force constants of an adsorbate by finite differences in our DFT code, 4 runs (107 atoms): 514 to 1,261 s each on 16 vCPUs (AMD EPYC, Intel Xeon)."]}